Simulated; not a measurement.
{"material": "amorphous Si₅₀B₂₂Li₁₈Al₁₀ oxide", "nominal_atomic_percent": {"Al": 3.89, "B": 8.56, "Li": 7.0, "O": 61.09, "Si": 19.46}, "how_its_cells_were_made": "The learned potential PET-MAD-S 1.6 cooled 6 melts of about 103 atoms (starting temperature 4100 to 4500 K) at 110 to 120 K/ps, with its pressure corrected to DFT's, to 45% of their starting temperature, and then to 300 K in a few ps. VASP, in r²SCAN+rVV10 without spin, then relaxed each glass's atoms and volume at 0 K. Springs kept the hot anions from pairing. So fast a quench leaves more disorder than a real glass has, and the composition may really crystallise or unmix.", "cell": "Number 2 of 6. One cell's values scatter about the glass's.", "atoms_in_the_cell": {"Al": 4, "B": 9, "Li": 7, "O": 63, "Si": 20}, "structure": {"method": "A learned potential's quench, last relaxed in r²SCAN+rVV10 by our DFT code.", "cubic_cell_side_angstrom": 11.029, "positions_angstrom": {"Al": [[2.18, 5.89, 8.58], [7.55, 4.86, 9.67], [1.99, 10.91, 9.65], [9.79, 1.87, 10.81]], "B": [[5.74, 3.66, 5.85], [5.37, 2.08, 7.84], [1.82, 6.95, 4.7], [5.89, 2.89, 3.49], [4.96, 0.63, 5.82], [4.12, 9.19, 8.84], [2.57, 5.34, 0.19], [1.48, 6.18, 2.36], [3.81, 2.62, 2.08]], "Li": [[7.08, 1.91, 10.08], [8.57, 1.51, 2.82], [5.25, 5.24, 7.76], [5.08, 3.33, 10.8], [3.57, 5.04, 3.07], [10.15, 9.94, 9.6], [4.2, 1.1, 10.35]], "O": [[10.43, 3.07, 7.61], [0.63, 10.59, 8.58], [5.68, 10.86, 4.96], [2.47, 2.85, 2.44], [5.4, 2.1, 9.18], [6.45, 4.81, 1.81], [10.12, 0.15, 11.0], [4.32, 2.08, 1.0], [0.66, 1.14, 1.7], [2.62, 6.2, 10.2], [1.43, 1.19, 4.19], [2.69, 7.68, 5.45], [5.35, 3.31, 7.12], [2.21, 6.16, 3.68], [1.75, 2.29, 6.57], [6.14, 5.93, 9.35], [5.02, 8.4, 9.49], [3.54, 6.16, 7.48], [8.86, 4.46, 2.16], [8.3, 0.6, 4.49], [1.65, 4.04, 8.55], [9.84, 7.93, 0.58], [7.09, 3.65, 10.87], [0.89, 6.93, 8.21], [0.49, 7.02, 5.03], [1.04, 7.52, 2.08], [7.89, 10.28, 6.39], [9.82, 5.0, 4.51], [9.61, 7.75, 3.23], [5.21, 6.4, 3.39], [5.24, 7.47, 5.9], [5.73, 5.02, 5.66], [7.43, 9.22, 3.85], [3.71, 8.83, 7.57], [10.35, 0.39, 6.39], [9.78, 6.43, 6.82], [1.51, 10.22, 0.13], [8.27, 1.94, 6.76], [6.11, 2.81, 4.87], [3.76, 1.09, 5.37], [6.91, 2.58, 2.65], [1.77, 10.66, 6.23], [0.8, 4.76, 6.19], [3.62, 10.33, 9.38], [7.33, 7.32, 2.11], [0.33, 5.31, 2.29], [5.3, 6.9, 0.63], [5.4, 0.92, 7.08], [2.63, 3.96, 10.9], [8.67, 2.24, 1.06], [7.49, 6.78, 4.67], [10.76, 8.9, 6.85], [2.31, 1.62, 9.69], [9.64, 8.06, 9.04], [8.83, 1.85, 9.32], [10.78, 9.77, 2.14], [4.6, 3.21, 3.13], [10.84, 2.97, 3.26], [2.57, 5.67, 1.5], [8.87, 5.8, 10.28], [7.42, 8.0, 10.41], [7.99, 4.09, 8.19], [0.13, 2.92, 10.5]], "Si": [[5.92, 6.43, 4.87], [0.39, 10.35, 7.01], [8.89, 2.79, 8.01], [10.67, 5.79, 5.61], [7.64, 3.58, 1.45], [0.29, 10.77, 0.99], [10.61, 8.16, 2.0], [3.77, 7.53, 6.62], [5.94, 7.31, 10.21], [8.03, 7.76, 3.48], [6.06, 6.33, 1.95], [8.94, 7.39, 10.39], [0.86, 3.49, 7.16], [10.53, 7.55, 7.75], [1.64, 3.04, 10.02], [2.18, 1.06, 5.59], [10.23, 4.47, 3.0], [7.21, 10.4, 4.89], [8.8, 0.6, 6.09], [1.12, 2.09, 2.89]]}}, "density": {"method": "The volume that VASP's r²SCAN+rVV10 gave after the learned potential's quench.", "known_error": "It was 4% from the measured density (root mean square) in 45 oxide glasses and dense films.", "g_per_cm3": 2.26}, "thermal_conductivity": {"method": "Calculated by the harmonic theory of Allen and Feldman, in r²SCAN+rVV10 without spin, by our plane-wave PAW DFT code. That relaxed the cell's atoms again at its volume, to 0.003 eV/Å, and found its force constants by perturbation theory, at 500 eV and Γ. They were interpolated to 4×4×4 wavevectors, with the long-ranged forces of the Born charges. A mode's diffusivity sums its couplings to the others by the heat flux, and we gave that sum's delta function a Gaussian's standard deviation of 1.5 meV, which is four spacings of the lower half of the modes. The modes have Bose–Einstein statistics, and the structure is frozen at every temperature. Anharmonicity, the long free paths of sound waves, any electrons' heat and a film's interfaces are left out.", "known_error": "It usually reads low, and it failed its check on films. For about 55 bulk oxide glasses at room temperature, it gave a median 0.8 of the measured value, and 0.65 to 1.1 for eight in ten. About a quarter of those were measured as diffusivities, which we multiplied by our own heat capacities. For 19 oxide and nitride films the median was 0.8 too, but that range was 0.5 to 1.6, and it predicted the changes between one laboratory's films no better than assuming none. In–Zn and In–Ga–Zn oxides read 0.45 to 0.75, and no oxide of Hf or Zr could be checked. Other temperatures are nearly unchecked, and the cold values can be much lower still, as Si₃N₄'s was at 100 K.", "cautions": ["Some of these results are doubtful; see the notes after them."], "at_300_k_w_per_m_k": 0.909, "along_x_y_and_z_at_300_k_w_per_m_k": [0.867, 0.857, 1.0], "by_temperature_w_per_m_k": {"100 K": 0.446, "150 K": 0.622, "200 K": 0.748, "250 K": 0.84, "300 K": 0.909, "400 K": 1.0, "500 K": 1.06, "600 K": 1.1}, "notes_on_the_results": {"cautions": ["In this cell, some interpolated modes away from Γ are imaginary, and are left out."]}}, "dielectric_response": {"method": "Perturbation theory in r²SCAN+rVV10 by our DFT code, on a shifted 2×2×2 mesh, with the ions' part from the harmonic modes at Γ. One soft mode can dominate that part in a cell.", "known_error": "These weren't themselves checked against measurements. In 356 oxide cells both constants were a median 2% above those of a method in VASP, whose static constant erred by about 25% against measured oxides. That one was 1.6 to 1.8 times too high for five of nine films with much La or Zr, and only 0.4 to 0.6 of the four highest measured constants, those of Nb₂O₅, SrTa₂O₆, LaLuO₃ and a bismuth borate.", "electronic_dielectric_constant": 2.25, "static_dielectric_constant": 4.81, "mean_born_charges_e": {"Al": 2.59, "B": 2.27, "Li": 1.07, "O": -1.62, "Si": 3.18}}, "run_times": ["r²SCAN+rVV10 relaxation, perturbation theory with a field and Allen–Feldman sums in our DFT code (103 atoms): 356 s on 16 vCPUs (AMD EPYC)."]}